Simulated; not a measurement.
{"formula": "Bi2O3", "space_group": "P-42_1c", "property": "point defect", "of": {"defect": "Er on Bi's site"}, "method": {"name": "HSE06 supercell at one k-point, with the atoms held where r²SCAN left them after a search in PBEsol, and corrected for its size, with the 4f electrons of Er held in the core, as many as Er³⁺ has", "program": "VASP 6.6.1, with our DFT code for the band gap and the permittivities, and pydefect 0.10.1 for the correction", "known_error": "This sort of defect wasn't checked systematically, but donors' levels deeper than 0.1 eV were 0.3 eV from measured ones on average, and anion vacancies' 0.5 eV; any level at which the 4f shell of Er gains or loses an electron is missing, and so is any charge that needs one."}, "notes": ["Charges from +2 to −2 were calculated, in a supercell of 60 atoms whose images lie 9.7 Å apart. There, at one mean-value k-point, away from Γ, VASP relaxed 17 defect structures with PBEsol, and then, with r²SCAN, the best at each charge that the defect held. A relaxation stops, often at its first step in the second functional, once it is predicted to gain under 4 meV more in the first or 8 meV in the second, and that gain is counted. One that runs out of steps may have up to 50 meV left. The size correction (after Kumagai and Oba) uses a static permittivity of 19 to 42 by axis.", "The 4f electrons of Er are held in the core, so any band edge, level or trapping that they would bring is left out.", "An electron that might trap itself beside it wasn't sought. This Er has no valence electron left to give once the defect's charge is 0, so at +2 the further holes are on the host's atoms. Only the nearest neighbours are listed, so longer bonds may be left out.", "In such a compound of Bi, HSE06's gap may be too wide as well as too narrow, and the levels' depths err with it.", "The remaining notes are on the crystal's structure and ground state.", "A real form can lie above another if it is made at high pressure or temperature. DFT can also misrank two forms, as r²SCAN puts rutile above anatase, and hcp Co above bcc.", "With spin–orbit coupling a gap in r²SCAN is usually too narrow, so it needn't be nearer the real one than the gap without."], "caution": "Some of these results are doubtful; see the notes after them.", "values": {"host_band_gap_eV": 2.68, "stable_charges": null, "transition_levels": [{"charges": "+2/0", "above_valence_band_eV": null, "below_conduction_band_eV": null}]}, "structure": {"cell": {"a": 7.851, "c": 5.637}, "sites": [["Bi", "8e", 0.0271, 0.2586, 0.243], ["O", "4d", 0, 0.5, 0.4018], ["O", "8e", 0.1794, 0.2111, 0.5467]], "relaxed_in": "r²SCAN", "starting_structure": "a measured one from the Crystallography Open Database"}, "ground_state": {"method": "r²SCAN", "program": "our DFT code", "energy_above_hull_meV_per_atom": 8, "magnetic_order": "none"}, "notes_on_the_results": {"notes": ["VASP then ran HSE06 on three of the defect's structures and on the perfect cell, with the atoms held. Those are the states that were stable in r²SCAN or might become so, and the hybrid hasn't tested any other charge. The valence-band top is the perfect cell's highest level, moved by r²SCAN's step from its k-point to the true top, and the gap of 2.7 eV is HSE06's by our DFT code. These values leave out spin–orbit coupling, which narrows the ground state's gap by 0.17 eV.", "The study in r²SCAN has these doubts. A hole traps itself beside it by 0.53 eV, and in the perfect crystal by 0.39 eV, so the defect hardly binds it, and the energy and levels at a charge of +1 aren't counted. Whether a charge more positive than 0 is stable isn't known, since that turns on an energy that this method can't give. The hybrid ran only on its structures, so a level beside a charge of +1 isn't settled here either.", "As the Fermi level rises through the gap, the defect's charge seems to go from +2 to 0. (+2/0) isn't settled, and came out 0.52 eV above the valence-band top and 2.16 eV below the conduction-band bottom. It takes more than one electron at once, but there the charge +1 lies 0.03 eV higher, so near that a negative U isn't shown. No negative state was found to be stable in the gap.", "Counting from the valence-band top, the study from r²SCAN's energies, in the same gap, has (+2/+1) unsettled at 0.27 eV; (+1/0) at 0.53 eV. That study's energy at a charge of +1 isn't plain r²SCAN's, whose self-interaction tends to spread a carrier. The trapped hole's energy is taken from its orbital, as calculated in the same structure without that carrier. Not all of that study's levels are settled.", "At a charge of 0, it has 6 O at 2.09 to 2.49 Å, where Bi had 4 O at 2.11 to 2.38 Å, and lies 0.3 Å off the site. At a charge of +2, it has 6 O at 2.15 to 2.29 Å, where Bi had 4 O at 2.11 to 2.38 Å, and lies 0.6 Å off the site, and one O atom has moved 1.8 Å off its site, and two O have formed a bond of 1.48 Å.", "At a charge of +2, HSE06 leaves a force of 1.0 eV/Å, net of any in the perfect cell, on an atom, so that state might gain up to some tenths of an eV by relaxing. With self-interaction taken out, the study in r²SCAN traps a hole 0.53 eV from the valence-band top, at a charge of +1. Methods can differ by half an eV or more on such a carrier, even on one structure.", "The remaining notes are on the crystal's structure and ground state.", "The crystal lies 8 meV per atom above another structure of this formula, a measured one (COD 1526458) in space group P2_1/c.", "Without spin–orbit coupling, a wide gap in r²SCAN of an oxide of Bi is typically within about 10% of the measured edge of absorption."]}, "run_times": {"this_property": ["Our DFT code, r²SCAN single point (20 atoms, 24 k-points): 14 s on 4 vCPUs (AMD EPYC).", "Our DFT code, HSE06 single point (20 atoms, 36 k-points): 66 s on 16 vCPUs (AMD EPYC).", "Our DFT code, r²SCAN single point with band energies (20 atoms, 54 k-points, bands at 4 k-points): 16 s on 4 vCPUs (AMD EPYC).", "Our DFT code, r²SCAN DFPT Γ-point phonons, permittivity and Born charges with their ground state (20 atoms, 48 k-points, further k-points of its own for the field's response): 80 s on 16 vCPUs (AMD EPYC).", "pydefect, finite-size charge corrections, 24 runs: 2 to 6 s each on 4 vCPUs, summing to 68 s.", "Its runs, timed or not, include those on the perfect crystal, and the semilocal search for the defect's structures."]}}